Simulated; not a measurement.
{"property": "adsorption energy", "adsorbate": "Hf(NEtMe)4", "adsorbate_name": "tetrakis(ethylmethylamido)hafnium", "adsorbate_formula": "C12H32HfN4", "surface": "a free monolayer of WSe₂", "series": ["Adsorption of compounds of Hf on a free monolayer of WSe₂, changing the ligands", "Adsorption of Hf(NEtMe)4 on layered materials, changing the material"], "definition": "The energy of the slab with one adsorbate, less those of the relaxed clean slab and the free adsorbate, so that a negative one means binding. It has no zero-point, thermal or spin–orbit term.", "method": "Plane-wave PAW DFT, with a dipole correction and Gaussian smearing of 0.01 eV, extrapolated to none. r²SCAN+rVV10 relaxed the slabs at a cutoff of 570 eV with a shifted 2×2 mesh. rev-vdW-DF2, RPBE-D3, HSE06-D3 and ωB97M-V are self-consistent single points on those structures, at 510 eV (570 for ωB97M-V). D3 is the dftd3 library's, with zero damping for RPBE and Becke–Johnson damping for HSE06. The free adsorbate is in a box, at Γ, relaxed from a conformer that the learned potential OrbMol chose. The DFT code's cutoffs are the middle of a smooth edge, and its single points have its search for lower electronic states. The slab's runs have no spin, and that with the adsorbate was tested for a magnetic state.", "slab": "The sheet has the bulk crystal's lattice, and one atom is held so that it can't drift. Its cell has 32 Se and 16 W, and one adsorbate on one side, which is 0.66 per nm².", "search": "The learned potential PET-MAD with D3 and another learned potential proposed poses from 240 starts and 48 further moves. DFT took a few steps in 10 trials, and went on to relax 4. The search was for the whole molecule, and didn't look for its reactions, whose products may lie much lower. Starts were put in contact, so a barrier may lie between the gas and a structure here.", "known_errors": "Against 9 measured energies of hydrocarbons, N₂ and CO on graphite or graphene, r²SCAN+rVV10 passed our check. It missed them by 0.01 eV on average (3% of their mean), and changes between like cases by 0.02 eV (7%). The other methods' errors in the energies were 6% in rev-vdW-DF2 and 6% in RPBE-D3. None of those adsorbates had Hf, so this case counts as unchecked. In 76 adsorptions of molecules on silicon and, less often, its oxide and nitride, mostly weak ones, the mean differences from our values corrected to CCSD(T) were 8% (0.05 eV) for r²SCAN+rVV10, 10% for rev-vdW-DF2, 12% for ωB97M-V, 15% for RPBE-D3 and 17% for HSE06-D3. In 70 random cases, two searches that were at least as thorough as this one differed by over 0.05 eV in five (by up to 1.2 eV, or about 50%), and in a sixth only one of them found a minimum with the molecule whole. So a lower structure is missed in a few per cent or more. In 25 cases, 1.3 to 2 times the area moved the energy by 0.02 eV on average (1%), and 0.19 at most. In 27 cases on nine crystalline faces, a slab half as thick again moved it by 0.01 eV on average (1%) and 0.08 at most, but on rutile TiO₂(110) the thickness moved it by up to 0.3 eV (12%).", "adsorption_energy_eV": {"r²SCAN+rVV10": -0.86, "rev-vdW-DF2": -0.79, "RPBE-D3": -1.04, "HSE06-D3": -1.37, "ωB97M-V": -1.04}, "agreement": "The 5 functionals agree on the sign. They span 0.58 eV, or 67% of r²SCAN+rVV10's value.", "log10_of_the_desorption_rate_per_s": {"about": "Only an estimate, which takes the binding energy for the barrier. Its prefactor of 1e16 per second is assumed, and could be off by two or three powers of ten. Each 0.1 eV of error in the energy is about another, and r²SCAN+rVV10 mostly binds too strongly, so the true rate is probably higher, and may lie outside the range. A reaction may come first.", "150 °C": {"r²SCAN+rVV10": 6, "range_over_the_functionals": [0, 7]}, "300 °C": {"r²SCAN+rVV10": 8, "range_over_the_functionals": [4, 9]}}, "in_r²SCAN+rVV10": {"geometry": {"about": "A bond here is a distance within 0.4 Å of the sum of two covalent radii, or 0.3 Å with H.", "binding": "No atom of it is within bonding distance of the surface, and it has no ordinary hydrogen bond.", "pair_that_comes_nearest_to_a_bond_ang": {"adsorbate H to surface Se": 3.04}, "height_of_its_lowest_C_over_the_outermost_Se_ang": 3.32, "its_most_changed_bonds_free_and_adsorbed_ang": {"Hf–N": [[2.05, 2.03], [2.047, 2.03], [2.032, 2.049], [2.038, 2.041]]}, "largest_move_in_the_slab_but_for_H_ang": {"Se": 0.02}, "shortest_distance_to_its_periodic_images_ang": 4.78}, "parts_of_the_energy_eV": {"straining_the_slab": 0.0, "straining_the_adsorbate": 0.11, "between_its_periodic_images_without_the_slab": -0.02, "joining_the_two_in_those_shapes": -0.95}, "rVV10's_term_within_the_whole_eV": -0.74, "bader_charges_e": {"net_on_the_adsorbate's_atoms": -0.01}, "dipole_of_the_free_adsorbate_debye": 0.35, "shift_of_the_vacuum_level_on_adsorption_eV": -0.17, "structure": {"about": "In Å, from the slab's nearest atom, with z along the outward normal.", "cell_ang": [[13.2, 0.0, 0.0], [-6.6, 11.431, 0.0], [0.0, 0.0, 27.0]], "adsorbate": ["Hf -1.71 -0.93 4.59", "C 2.11 0.29 3.50", "C 0.99 0.33 4.54", "N -0.34 0.46 3.98", "C -0.56 1.72 3.31", "H 1.94 -0.51 2.79", "H 2.16 1.23 2.94", "H 3.08 0.13 3.98", "H 1.19 1.16 5.25", "H 1.04 -0.59 5.14", "H -1.60 1.80 2.98", "H -0.35 2.57 3.98", "H 0.07 1.84 2.42", "C -1.97 0.81 8.26", "C -2.55 -0.42 7.56", "N -1.64 -1.07 6.63", "C -0.56 -1.78 7.30", "H -1.67 1.55 7.52", "H -1.10 0.55 8.86", "H -2.71 1.26 8.92", "H -2.88 -1.15 8.32", "H -3.45 -0.13 7.01", "H 0.14 -1.11 7.82", "H 0.01 -2.36 6.58", "H -0.96 -2.48 8.05", "C -4.48 1.81 3.38", "C -4.00 0.89 4.50", "N -3.61 -0.44 4.06", "C -4.69 -1.21 3.49", "H -5.40 1.43 2.93", "H -3.73 1.90 2.60", "H -4.69 2.82 3.76", "H -3.13 1.37 5.00", "H -4.78 0.82 5.27", "H -4.36 -2.23 3.30", "H -5.04 -0.80 2.53", "H -5.55 -1.25 4.17", "C -2.58 -4.72 3.38", "C -1.98 -3.84 4.46", "N -1.13 -2.77 3.96", "C 0.09 -3.23 3.35", "H -3.24 -5.48 3.80", "H -1.81 -5.24 2.81", "H -3.16 -4.11 2.67", "H -1.41 -4.48 5.17", "H -2.79 -3.40 5.06", "H -0.08 -3.81 2.43", "H 0.67 -3.88 4.03", "H 0.72 -2.38 3.07"], "nearest_atoms_of_the_slab": ["Se 0.00 0.00 0.00", "Se -1.65 -2.85 0.00", "Se -4.96 2.87 -0.02", "Se 1.65 2.86 -0.01", "Se -6.60 0.01 -0.01", "Se 0.00 -5.71 -0.01", "Se -3.30 -5.72 -0.02", "Se 1.66 -2.85 -0.01", "Se -1.66 2.87 -0.01", "Se 3.31 0.00 -0.01", "Se -3.30 0.00 0.00", "Se -4.95 -2.86 -0.01"]}}, "orbital_levels_from_the_vacuum_eV": {"about": "A thin slab's edges differ from a thick crystal's, and may be those of either face. An empty level within 1.2 eV of the vacuum is left out.", "r²SCAN+rVV10": {"clean_slab_over_the_whole_zone": {"highest_filled": -5.35, "lowest_empty": -3.65}, "free_adsorbate": {"highest_filled": -4.68}, "clean_slab_on_the_mesh": {"highest_filled": -5.4, "lowest_empty": -3.58}, "with_the_adsorbate_on_the_mesh": {"highest_filled": -4.56, "lowest_empty": -3.41, "shares_of_those_on_the_adsorbate": [1.0, 0.0]}}, "HSE06": {"clean_slab_over_the_whole_zone": {"highest_filled": -5.48, "lowest_empty": -3.44}, "free_adsorbate": {"highest_filled": -5.32}, "clean_slab_on_the_mesh": {"highest_filled": -5.54, "lowest_empty": -3.36}, "with_the_adsorbate_on_the_mesh": {"highest_filled": -5.17, "lowest_empty": -3.24, "shares_of_those_on_the_adsorbate": [0.99, 0.0]}}}, "runs_below": "They are those on the slab with its adsorbate, and any that ran out of memory. The references' had like inputs, and are left out with their warnings. The first steps were stopped after six on purpose, which the DFT code can call a failure.", "run_times": ["relaxations with a learned potential, and not DFT (97 atoms): 64 s on one shared H100.", "search for poses with the learned potential PET-MAD-S 1.6.0 and D3 (97 atoms): 1,410 s on 16 vCPUs (Intel Xeon).", "r²SCAN+rVV10 first steps from several poses in the DFT code, 3 runs (97 atoms): 1,290 to 2,532 s each on 8 vCPUs (AMD EPYC, Intel Xeon).", "r²SCAN+rVV10 relaxation, 4 runs (97 atoms): 84 to 1,222 s each on 8 vCPUs (AMD EPYC, Intel Xeon).", "r²SCAN+rVV10 single point, 2 runs (97 atoms): 615 to 758 s each on 16 vCPUs (AMD EPYC, Intel Xeon).", "rev-vdW-DF2 and RPBE single points (97 atoms): 108 s on 8 vCPUs (AMD EPYC).", "run in the DFT code that needed more memory, 2 runs: 696 to 1,029 s each on 8 vCPUs (AMD EPYC).", "HSE06 single point (97 atoms): 1,325 s on 16 vCPUs (Intel Xeon).", "run in the DFT code that needed more memory: 2,713 s on 16 vCPUs (AMD EPYC).", "ωB97M-V single point (97 atoms): 2,802 s on 32 vCPUs (AMD EPYC)."]}